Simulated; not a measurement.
{"material": "A free film of monoclinic (P2₁/c) Hf0.5Zr0.5O2 with (010) faces, 6 layers of cations thick, at -1.5% biaxial strain, bare", "series": ["A free film of monoclinic (P2₁/c) Hf0.5Zr0.5O2 with (010) faces, 6 layers of cations thick, bare. What changes is the strain.", "A free film of Hf0.5Zr0.5O2 with faces that come from the fluorite cube's {100}, 6 layers of cations thick, at -1.5% biaxial strain, bare. What changes is the phase and its face.", "A free film of a compound in the phase monoclinic (P2₁/c) with (010) faces, 6 layers of cations thick, at -1.5% biaxial strain, bare. What changes is the compound."], "method": "Plane-wave PAW DFT in VASP 6.6.1, with static nuclei and a 600 eV cutoff, on a neutral periodic film of Zr6Hf6O24 with 14 Å of vacuum and a dipole correction. It was cut from the crystal's r²SCAN+rVV10 structure (indexed on a cell of 5.107, 5.209 and 5.268 Å at 90.0°, 99.2° and 90.0°), with a face of 5.031 × 5.189 Å at 80.8°. Hf and Zr fill alternate planes, which cross the film. Energies are on a 2×2 k-mesh that is shifted off Γ. Levels are on a 2×2 one with Γ, which can miss a band's edge, and so are HSE06's energies, as differences from r²SCAN+rVV10's. One-shot HSE06 is HSE06's energy and levels on r²SCAN+rVV10's orbitals, without self-consistency. There is no vibrational energy, substrate or electrode. The learned potential PET-MAD, with an electrostatic term of ours, relaxed 494 arrangements of a face on 1 cut between the layers of cations, with the inside held, and then 14 whole films. It also relaxed 19 starts made from the forms that like films take at another thickness or strain, in a smaller cell or in a like compound, or from its own with Hf and Zr exchanged. With steps from PET-MAD, r²SCAN+rVV10 relaxed 1 structure. No larger cell was searched, and no other phase unless this film or a like one fell into it. Every atom was free, with no symmetry. The other functionals' values are single points on that structure and on its crystal's. By our own marks, a film keeps its phase if at most a twentieth of its middle layers' bonds break, as few are new, and as vectors they lie within 0.42 Å of the crystal's on average. A bond that moves by over 1.2 Å counts as broken.", "known_errors": ["r²SCAN+rVV10's bare surface energies, as means over Wulff shapes, against 17 measured on oxides, nearly all by calorimetry on powders: 28% off on average (our mark is 25%), and 7 are too large in size; the changes between them are 79% off (mark 50%), and 37 of 49 go the right way. This missed our marks. The measurements disagree too: monoclinic ZrO2 has 3.45 J/m² by its heat of solution (Radha et al., 2009), and 1.93 by that of adsorbing water (Drazin and Castro, 2015).", "r²SCAN+rVV10's shifts of the outer atoms, against 18 from diffraction on TiO2, Al2O3, MgO and ZnO: 64% off on average (our mark is 40%), and 12 are too large in size; 16 of 18 have the right sign. This missed our marks.", "The crystals' ionisation energies in HSE06, one-shot or self-consistent, against 9 from photoemission on oxides and GaN: 7% off on average (our mark is 10%), and 3 are too large in size; the changes between them are 71% off (mark 50%), and 24 of 27 go the right way. This missed our marks.", "A search with twice the effort, from another seed, found a lower form, by over 0.02 J/m², in 0 of 40 bare films that keep their phase. The largest gain was 0.00 J/m², or 0% of their mean surface energy.", "The records give the forms so found, but a film with no such start may have missed as much.", "In PBEsol, Quantum ESPRESSO's energies for each area differ from VASP's by 1.1% on average, in 82 of our bare films.", "On average over the 306 of our bare Hf0.5Zr0.5O2 films that had both, one-shot HSE06 differs from self-consistent HSE06 by 0.2% in the energy for each area, +0.05 eV (+0.6%) in the ionisation energy and +0.13 eV (+2.4%) in the gap."], "thickness_at_the_crystal's_density_nm": 1.58, "r²SCAN+rVV10_phase": "Of the 42 bonds that its middle has as cut, it has broken 2, and it has made 0 new. As vectors they lie 0.27 Å from the crystal's. The coordination there is 6.6. So it keeps its phase.", "energies": {"about": "The film's energy over that of its crystal under the same strain, for the area of its two faces, so it's their mean.", "surface_energy_J_per_m2": {"r²SCAN+rVV10": 1.683, "r²SCAN": 1.447, "PBEsol": 1.374, "LDA": 1.616, "one-shot HSE06": 1.312, "HSE06": 1.31, "spread_as_percent_of_the_main_value": 22}, "the_compound's_usual_phase": "monoclinic (P2₁/c)", "the_film's_energy_over_that_phase's_crystal_meV_per_cation": {"r²SCAN+rVV10": 463.2, "r²SCAN": 407.6, "PBEsol": 379.8, "LDA": 431.0, "one-shot HSE06": 370.9, "HSE06": 370.7}, "its_own_crystal's_part_of_that_meV_per_cation": {"r²SCAN+rVV10": 12.1, "r²SCAN": 19.8, "PBEsol": 11.6, "LDA": -2.2, "one-shot HSE06": 19.0, "HSE06": 19.5}}, "r²SCAN+rVV10_stress": {"about": "The film's stress beyond its crystal's, as the mean of its two faces. It's positive where a face would shrink, and x is along the cell's first axis.", "surface_stress_N_per_m": {"xx": -0.55, "yy": 2.37, "xy": 0.33}, "the_crystal's_own_GPa": {"xx": -4.22, "yy": -3.52, "xy": 1.37}}, "levels_eV": {"the_top's_vacuum_over_the_bottom's": {"r²SCAN+rVV10": -0.03, "r²SCAN": -0.03, "PBEsol": -0.03, "LDA": -0.03, "HSE06": -0.03}, "about_the_edges": "Against the vacuum beside each face. The film's own edges are its last filled and first empty levels, wherever in the film they lie. The crystal's edges are those of the bulk, placed by the mean potential at the middle layers' cations, so they leave out surface states and confinement.", "the_film's_own_edges": {"r²SCAN+rVV10": {"top": {"ionisation_energy": 8.34, "electron_affinity": 4.19}, "bottom": {"ionisation_energy": 8.36, "electron_affinity": 4.22}, "gap": 4.14}, "one-shot HSE06": {"top": {"ionisation_energy": 9.08, "electron_affinity": 3.73}, "bottom": {"ionisation_energy": 9.11, "electron_affinity": 3.76}, "gap": 5.35}, "HSE06": {"top": {"ionisation_energy": 9.11, "electron_affinity": 3.84}, "bottom": {"ionisation_energy": 9.14, "electron_affinity": 3.87}, "gap": 5.27}}, "the_crystal's_edges": {"r²SCAN+rVV10": {"top": {"ionisation_energy": 8.32, "electron_affinity": 3.89}, "bottom": {"ionisation_energy": 8.35, "electron_affinity": 3.92}, "gap": 4.43}, "one-shot HSE06": {"top": {"ionisation_energy": 9.05, "electron_affinity": 3.44}, "bottom": {"ionisation_energy": 9.08, "electron_affinity": 3.47}, "gap": 5.61}, "HSE06": {"top": {"ionisation_energy": 9.07, "electron_affinity": 3.55}, "bottom": {"ionisation_energy": 9.1, "electron_affinity": 3.58}, "gap": 5.52}}}, "r²SCAN+rVV10_structure": {"about": "Coordinations are Hoppe's effective ones, with their weighted bond lengths. An anion's charge is Bader's, with its hydrogens'. A face's anions are those down to 1.2 Å under its outer layer of cations.", "space_group_within_0.05_A": "P1", "its_cut_leaves_two_like_faces": true, "the_crystal": {"coordination": 6.8, "bond_A": 2.129, "bader_charge_e": 2.66, "anions": ["4 O on 3 cations at 2.09 Å, -1.31 e", "4 O on 4 cations at 2.18 Å, -1.35 e"]}, "layers_of_cations_from_the_top": {"coordination": [5.2, 6.4, 6.6, 6.6, 6.5, 5.2], "bond_A": [2.073, 2.125, 2.118, 2.119, 2.124, 2.069], "bader_charge_e": [2.61, 2.64, 2.65, 2.65, 2.65, 2.61]}, "spacings_between_them_A": [2.431, 2.683, 2.616, 2.687, 2.428], "their_changes_from_the_crystal's_percent": [-7.6, 1.9, -0.6, 2.1, -7.8], "each_face's_anions_and_any_foreign_ones_inside": {"top": ["2 O on 2 cations at 1.97 Å, -1.24 e", "2 O on 4 cations at 2.21 Å, -1.37 e"], "bottom": ["2 O on 2 cations at 1.97 Å, -1.24 e", "2 O on 4 cations at 2.21 Å, -1.37 e"]}, "cell_A": [[5.031, 0.0, 0.0], [0.829, 5.123, 0.0], [0.0, 0.0, 29.0]], "fractional_positions": {"O": "0.4938 0.5167 0.7585; 0.0029 0.0105 0.7581; 0.9958 0.5186 0.6939; 0.5007 0.0072 0.6922; 0.5035 0.5082 0.6684; 0.9944 0.0284 0.6656; 0.0922 0.6276 0.6058; 0.5403 0.0279 0.5974; 0.5997 0.5406 0.5821; 0.0660 0.1577 0.5766; 0.9299 0.8447 0.5168; 0.4406 0.0376 0.5025; 0.4401 0.5421 0.4979; 0.9254 0.3481 0.4823; 0.0590 0.6557 0.4218; 0.6091 0.0464 0.4195; 0.5382 0.5361 0.4024; 0.1021 0.1201 0.3930; 0.9926 0.5261 0.3338; 0.5106 0.9971 0.3323; 0.4970 0.5070 0.3077; 0.0018 0.0060 0.3058; 0.9957 0.5039 0.2417; 0.5024 0.0065 0.2415", "Zr": "0.7475 0.2621 0.7225; 0.2452 0.2705 0.6361; 0.7251 0.2372 0.5375; 0.2827 0.3055 0.4472; 0.7478 0.2472 0.3618; 0.2510 0.2564 0.2775", "Hf": "0.2494 0.7634 0.7202; 0.7454 0.7505 0.6391; 0.2833 0.8043 0.5527; 0.7253 0.7363 0.4625; 0.2437 0.7641 0.3626; 0.7494 0.7548 0.2794"}}, "run_times": ["a crystal's r²SCAN+rVV10 relaxation in VASP, with steps from PET-MAD, 6 runs (12 to 24 atoms): 246 to 776 s each on 16 vCPUs (AMD EPYC, Intel Xeon).", "a search of the faces with the learned potential PET-MAD, 2 runs (36 atoms): 222 to 352 s each on 16 vCPUs (AMD EPYC, Intel Xeon).", "a film's r²SCAN+rVV10 relaxation in VASP, with steps from PET-MAD (36 atoms): 457 s on 16 vCPUs (AMD EPYC).", "relaxations with the learned potential PET-MAD, 2 runs (36 atoms): 35 to 61 s each on 8 vCPUs (AMD EPYC, Intel Xeon).", "a film's single points in VASP, in r²SCAN+rVV10, r²SCAN, PBEsol and the LDA, with Bader's charges by critic2 (36 atoms): 415 s on 16 vCPUs (Intel Xeon).", "a film's one-shot HSE06 single point in VASP, after one in r²SCAN+rVV10 (36 atoms): 343 s on 16 vCPUs (Intel Xeon).", "a film's HSE06 single point in VASP, after one in r²SCAN+rVV10 (36 atoms): 2,024 s on 32 vCPUs (AMD EPYC).", "a crystal's single points in VASP, in r²SCAN+rVV10, r²SCAN, PBEsol and the LDA, with Bader's charges by critic2, 2 runs (12 atoms): 145 to 151 s each on 8 vCPUs (Intel Xeon).", "a crystal's one-shot HSE06 single point in VASP, after one in r²SCAN+rVV10, 3 runs (12 atoms): 94 to 210 s each on 8 vCPUs (AMD EPYC, Intel Xeon).", "a crystal's HSE06 single point in VASP, after one in r²SCAN+rVV10, 2 runs (12 atoms): 854 to 1,157 s each on 16 vCPUs (AMD EPYC).", "a crystal's single points in VASP, in r²SCAN+rVV10, r²SCAN, PBEsol and the LDA, with Bader's charges by critic2 (12 atoms): 322 s on 16 vCPUs (AMD EPYC).", "a crystal's HSE06 single point in VASP, after one in r²SCAN+rVV10 (12 atoms): 929 s on 32 vCPUs (AMD EPYC)."]}